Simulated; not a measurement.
{"formula": "YMg5", "space_group": "P6/mmm", "property": "relaxed structure and formation energy", "method": {"name": "r²SCAN", "program": "dft", "known_error": "On alloys and other crystals with few anions or none in our tests, it missed measured formation enthalpies by 0.05 eV per atom and volumes by 1.5% on average. Its competing phases and elements may have used any of our builds. Put on one zero, their energies agreed within 0.13 meV per atom in nine of ten, but about one magnetic run in fifty ended in another state."}, "notes": ["A learned potential took the relaxation's first steps, and DFT finished it. No distortion of lower symmetry was looked for, except any that an order of spins or orbitals brings, so the crystal may be unstable against one.", "The hull is built from a list of measured and predicted phases of these elements, in the same method. Most of those were relaxed by a learned potential and then loosely by DFT, which in a few left the potential's cell as it was.", "In our tests the cohesive energies of 22 transition metals missed by 0.4 eV per atom on average, and a compound carries its elements' errors in proportion.", "The states at the Fermi level are averaged over about 0.1 eV.", "A label such as Mg1 counts that element's sites, in the structure's order.", "The formation energy is relative to hcp Y (ferromagnetic in r²SCAN, unlike the real metal; the moments lower that metal by about 40 meV per Y atom) and hcp Mg."], "structure": {"cell": {"a": 5.952, "c": 4.893}, "sites": [["Y", "1a", 0, 0, 0], ["Mg", "2c", "1/3", "2/3", 0], ["Mg", "3g", 0.5, 0, 0.5]], "relaxed_in": "r²SCAN", "before_relaxation": {"source": "a guess, made by putting other elements into another crystal's structure, and relaxing or resizing it with learned potentials", "space_group": "P6/mmm", "cell": {"a": 5.942, "c": 4.918}, "sites": [["Y", "1a", 0, 0, 0], ["Mg", "2c", "1/3", "2/3", 0], ["Mg", "3g", 0.5, 0, 0.5]]}}, "values": {"formation_energy_eV_per_atom": -0.002, "energy_above_hull_meV_per_atom": 67, "cohesive_energy_eV_per_atom": 2.11, "band_gap_eV": 0.0, "states_at_fermi_level_per_eV_per_atom": 0.52, "unenhanced_sommerfeld_coefficient_mJ_per_K2_per_mol_of_atoms": 1.23, "density_g_per_cm3": 2.33, "volume_Å3_per_atom": 25.02, "magnetic_order": "none", "dimensions_of_bonding": 3, "is_polar": false, "nearest_neighbours_Å": {"Mg–Mg": 2.98, "Y–Mg": 3.44}, "neighbours": {"Y": "18 Mg (6 at 3.44 and 12 at 3.85 Å)", "Mg1": "9 Mg (6 at 2.99 and 3 at 3.44 Å) and 3 Y at 3.44 Å", "Mg2": "8 Mg (4 at 2.98 and 4 at 2.99 Å) and 4 Y at 3.85 Å [icosahedron]"}, "lowest_mixture_of_other_formulas": [{"formula": "Y2Mg7", "space_group": "Cmcm", "share_of_atoms": 0.75, "formation_energy_eV_per_atom": -0.092, "structure_is_by_analogy": true}, {"formula": "Mg", "share_of_atoms": 0.25}], "energy_above_that_mixture_meV_per_atom": 67}, "notes_on_the_results": {"notes": ["Another structure of this formula, one from Alexandria in space group Cmmm, lies 44 meV per atom below the crystal. That structure has a formation energy of −0.046 eV per atom and 24.4 Å³ per atom, and is listed with 6 atoms in its primitive cell. On its own mesh of k-points, that structure's gap is zero in r²SCAN.", "The relaxed crystal is itself among the listed phases, one built by analogy with a form of YZn₅.", "No lower state came from starting with parallel or opposed spins."]}, "run_times": {"relaxation_and_ground_state": ["The learned potential PET-MAD, first guess at the structure, which DFT may not use (6 atoms): 10 s on 4 vCPUs (AMD EPYC).", "r²SCAN single point, 8 runs: from 6 s (6 atoms, 288 k-points, light settings) to 21 s (12 atoms, 126 k-points, spin-polarised, light settings) on 4 vCPUs (Intel Xeon), summing to 91 s.", "r²SCAN single point (12 atoms, 144 k-points, spin-polarised, light settings): 9 s on 16 vCPUs (Intel Xeon).", "r²SCAN relaxation (6 atoms, 392 k-points, 4 steps): 9 s on 4 vCPUs (Intel Xeon).", "r²SCAN relaxation (6 atoms, 810 k-points, 4 steps): 6 s on 16 vCPUs (Intel Xeon).", "r²SCAN single point with band energies (6 atoms, 392 k-points, bands at 148 k-points): 10 s on 4 vCPUs (Intel Xeon).", "Together these used 12 vCPU-minutes."]}}